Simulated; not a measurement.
{"material": "amorphous SiO₂/largely crystalline HfO₂ with an oxide layer of 50% Na and 50% Nb", "family": "dipole layers between amorphous silica and largely crystalline hafnia", "design": {"dopant": "Na", "codopant": "Nb", "share": 50}, "added_cations_1e14_per_cm2": {"Na": 3.63, "Nb": 3.63}, "method": "Learned potentials made this structure. NEP89 quenched the two films, and PET-MAD relaxed them, and then, with every mass set to 25 u, melted the middle of the stack at 5000 K, held it at 3200 K for 4.5 ps, cooled it to 1400 K in 9 ps and then to 100 K, and relaxed it. r²SCAN at 500 eV (PAW, Γ point, dipole correction) then relaxed it for up to 12 steps, towards 0.12 eV/Å. Atoms tagged 0 stayed where the potentials put them, and those tagged 2 moved as one body. The undoped stacks' and crystalline oxides' values were calculated beforehand in the DFT code, with the same PAW files. A threshold shift is the vacuum step of a blank, which is the same stack with a layer of HfO₂, less this stack's.", "check_against_measurements": "This method missed its check: for six elements, differences between mean shifts were 0.32 V off, where 0.25 was allowed and predicting no change gives 0.44. That supports a large change's direction, and not its size. The other quantities are unchecked. No measured shift was compared for Na. No measured shift was compared for Nb.", "limits": "There is no silicon channel, gate metal or fixed charge, and the layer was put at the interface by hand. The potentials have no explicit long-range electrostatics. PET-MAD's energies favour large dipoles more than r²SCAN's do, so it probably exaggerates differences between layers. The slab's free faces can set its gap. The melt's height is fixed by an assumed volume for each oxide, which the added thickness mostly repeats.", "note": "This is one small glass. Its step scatters from glass to glass by 0.6 to 1.2 V, depending on the layer, so only the mean of many is a prediction. A state's shares are as the DFT code divides it among the atoms, and another division would give other shares.", "zero_of_the_shifts": "The blank only adds HfO₂ to HfO₂, which should shift nothing, yet its vacuum step lies 0.26 ± 0.05 V from that of the stack with no layer, for an unknown cause. So the zero of these shifts is unsure by about that much, and those from the blank were mostly more negative than the measured ones.", "threshold_shift_of_all_cells_V": {"mean": -1.181, "standard_error": 0.086, "cells": 126, "mean_from_the_stack_with_no_layer": -0.92}, "r2SCAN": {"vacuum_step_hafnia_less_silica_eV": -0.285, "slab_gap_eV": 2.74, "highest_filled_state_shares": {"Si": 0.0, "O": 0.95, "Hf": 0.05, "Nb": 0.0, "Na": 0.0}, "lowest_empty_state_shares": {"Si": 0.01, "O": 0.33, "Hf": 0.07, "Nb": 0.59, "Na": 0.0}, "threshold_shift_V": -1.133, "largest_force_left_eV_per_angstrom": 0.079, "dopants": {"Na": {"effective_coordination_number": 4.62, "oxygen_bond_angstrom": 2.435, "share_of_its_oxygens_on_Si": 0.68, "share_of_its_oxygens_on_Hf": 0.32}, "Nb": {"effective_coordination_number": 5.07, "oxygen_bond_angstrom": 1.953, "share_of_its_oxygens_on_Si": 0.25, "share_of_its_oxygens_on_Hf": 0.75}}, "Si_O_Si_bridges": 42, "oxygens_on_one_Si": 12, "O_O_bonds": 0}, "structure_from_the_learned_potentials": {"cell_angstrom": [10.5, 10.5, 29.0], "elements": "Si O O Si Si Si Si O O Si Si O Si O O O O O O Si O O Si O O O O Si O Si O Si O O O O O O Si O O O Si O Si O Si Si O Si O Si Si O O Si O O O O O O O Si O Si O O O O O O O O O Hf Hf Hf O O O Hf O Hf O Hf O Hf Hf Hf O O O Hf O O Hf Hf O O Hf Hf O O O Hf O O Hf O O Hf O O O O O Hf Hf O O Hf O O Hf O O Hf Hf O O O O O O O O O O O Hf O O O O O Nb Nb Na O Na O O O O O Na Nb Na O Nb O O O", "tags": "00011000001101010111011001100101111101110100111110001101111001001010101012121222221222212211211211212121112211121121212211221222211121121121112211111111111111111111", "positions_angstrom": [[0.76, 0.581, 6.003], [4.452, 4.374, 8.169], [8.65, 3.185, 6.892], [4.828, 4.064, 12.01], [9.862, 5.23, 10.425], [4.683, 7.5, 6.703], [5.706, 1.906, 6.096], [0.191, 9.733, 6.71], [2.17, 0.05, 5.351], [8.631, 1.666, 6.303], [6.938, 6.14, 10.821], [4.467, 7.417, 10.623], [9.533, 9.768, 7.853], [7.937, 3.448, 15.332], [4.379, 6.017, 6.09], [0.007, 4.394, 11.646], [1.183, 1.844, 6.929], [9.4, 0.575, 11.795], [0.032, 3.61, 14.138], [8.054, 1.42, 12.217], [5.341, 3.475, 5.831], [5.876, 10.032, 9.087], [9.576, 4.016, 12.925], [3.704, 10.429, 7.606], [3.813, 7.754, 8.059], [5.531, 9.603, 11.688], [0.262, 6.524, 10.168], [9.352, 4.511, 7.496], [2.787, 3.875, 6.192], [3.988, 4.637, 14.74], [4.206, 8.718, 5.712], [8.227, 5.009, 15.096], [10.127, 10.014, 9.342], [2.616, 3.886, 15.09], [1.747, 6.464, 15.257], [7.043, 1.19, 10.914], [7.197, 1.58, 5.553], [6.556, 7.208, 11.992], [3.245, 4.299, 9.327], [8.467, 5.739, 11.036], [8.646, 0.603, 7.546], [3.727, 3.849, 10.805], [1.56, 3.396, 7.14], [2.054, 3.38, 8.685], [3.295, 7.346, 9.517], [4.214, 5.031, 13.179], [0.993, 7.651, 11.092], [6.546, 10.164, 10.536], [2.084, 8.288, 10.06], [7.62, 7.162, 7.851], [9.89, 1.242, 5.31], [4.726, 0.668, 8.636], [5.134, 8.033, 11.971], [5.277, 2.731, 12.774], [8.622, 8.436, 7.848], [9.452, 9.804, 10.794], [6.956, 6.716, 9.292], [4.218, 1.384, 9.916], [6.031, 4.8, 11.1], [9.582, 4.357, 9.092], [0.354, 4.46, 6.861], [10.288, 8.659, 11.552], [4.675, 0.869, 5.376], [4.265, 4.461, 6.545], [7.92, 9.286, 10.6], [3.661, 10.243, 5.981], [2.744, 5.827, 9.45], [8.454, 5.859, 7.267], [1.658, 7.208, 12.478], [5.608, 1.663, 7.713], [8.503, 2.953, 12.341], [6.298, 7.531, 6.964], [2.194, 7.654, 18.645], [6.51, 1.529, 23.688], [5.978, 3.555, 18.026], [5.072, 1.528, 22.162], [3.919, 2.988, 18.79], [10.328, 5.023, 22.158], [6.185, 10.277, 21.875], [8.955, 5.022, 23.626], [3.659, 6.783, 21.682], [10.322, 1.527, 22.159], [8.486, 8.789, 15.651], [5.07, 8.529, 22.167], [3.657, 10.281, 21.679], [7.658, 10.276, 23.26], [8.917, 3.268, 21.674], [0.392, 6.93, 19.071], [7.66, 6.776, 23.26], [7.661, 3.273, 23.258], [3.203, 8.543, 15.864], [8.777, 6.515, 18.809], [3.699, 8.533, 23.64], [8.839, 1.978, 16.605], [2.099, 3.028, 19.256], [8.911, 6.778, 21.675], [6.008, 10.108, 19.274], [9.253, 10.31, 19.508], [1.258, 8.528, 23.687], [8.648, 5.26, 13.541], [2.408, 6.778, 23.264], [7.105, 3.024, 19.738], [6.194, 3.276, 21.866], [1.189, 5.516, 17.599], [6.373, 6.656, 17.927], [0.197, 3.313, 19.036], [0.944, 3.275, 21.867], [6.516, 5.024, 23.687], [6.073, 1.919, 14.772], [5.239, 3.764, 15.401], [0.058, 5.059, 20.021], [2.41, 3.276, 23.261], [10.277, 1.538, 20.015], [10.248, 8.615, 20.06], [0.937, 6.778, 21.874], [5.616, 8.366, 20.124], [0.935, 10.279, 21.873], [7.119, 6.883, 19.899], [2.406, 10.279, 23.264], [8.951, 8.528, 23.63], [0.15, 3.127, 16.951], [2.757, 6.774, 17.008], [3.701, 1.528, 23.636], [3.666, 3.274, 21.678], [0.837, 4.687, 15.744], [6.186, 6.779, 21.876], [1.264, 5.025, 23.687], [10.322, 8.528, 22.16], [5.077, 5.025, 22.163], [4.721, 9.891, 17.806], [4.311, 5.948, 15.716], [8.601, 3.13, 18.466], [8.907, 10.278, 21.673], [7.529, 0.966, 19.664], [5.199, 1.771, 19.9], [6.511, 8.527, 23.69], [7.672, 8.984, 18.749], [1.646, 0.062, 16.37], [1.258, 1.531, 23.688], [9.744, 0.82, 15.178], [8.332, 7.318, 16.99], [10.227, 8.074, 17.367], [3.704, 5.027, 23.632], [8.951, 1.522, 23.632], [0.5, 8.734, 14.59], [7.306, 0.944, 13.536], [10.217, 9.66, 15.975], [2.421, 8.292, 13.986], [1.298, 1.603, 14.441], [4.242, 7.911, 13.27], [6.122, 2.932, 9.588], [9.576, 0.342, 17.631], [3.644, 1.777, 17.335], [4.45, 0.727, 14.972], [6.507, 5.005, 20.145], [6.975, 1.313, 16.407], [8.976, 7.833, 13.454], [3.518, 0.049, 16.473], [3.934, 0.832, 12.073], [7.04, 5.952, 15.679], [5.615, 5.135, 17.053], [3.962, 5.101, 18.026], [9.428, 5.711, 15.971], [2.444, 9.955, 13.386]]}, "structure_after_r2SCAN": {"cell_angstrom": [10.5, 10.5, 29.0], "elements": "Si O O Si Si Si Si O O Si Si O Si O O O O O O Si O O Si O O O O Si O Si O Si O O O O O O Si O O O Si O Si O Si Si O Si O Si Si O O Si O O O O O O O Si O Si O O O O O O O O O Hf Hf Hf O O O Hf O Hf O Hf O Hf Hf Hf O O O Hf O O Hf Hf O O Hf Hf O O O Hf O O Hf O O Hf O O O O O Hf Hf O O Hf O O Hf O O Hf Hf O O O O O O O O O O O Hf O O O O O Nb Nb Na O Na O O O O O Na Nb Na O Nb O O O", "tags": "00011000001101010111011001100101111101110100111110001101111001001010101012121222221222212211211211212121112211121121212211221222211121121121112211111111111111111111", "positions_angstrom": [[0.76, 0.581, 6.003], [4.452, 4.374, 8.169], [8.65, 3.185, 6.892], [4.875, 4.077, 11.96], [9.893, 5.269, 10.387], [4.683, 7.5, 6.703], [5.706, 1.906, 6.096], [0.191, 9.733, 6.71], [2.17, 0.05, 5.351], [8.631, 1.666, 6.303], [6.971, 6.154, 10.806], [4.492, 7.426, 10.606], [9.533, 9.768, 7.853], [7.976, 3.487, 15.245], [4.379, 6.017, 6.09], [0.056, 4.436, 11.594], [1.183, 1.844, 6.929], [9.438, 0.593, 11.743], [0.065, 3.635, 14.068], [8.096, 1.444, 12.158], [5.341, 3.475, 5.831], [5.882, 10.036, 9.071], [9.612, 4.04, 12.856], [3.704, 10.429, 7.606], [3.813, 7.754, 8.059], [5.569, 9.607, 11.668], [0.284, 6.56, 10.094], [9.352, 4.511, 7.496], [2.787, 3.875, 6.192], [4.036, 4.669, 14.665], [4.206, 8.718, 5.712], [8.269, 5.049, 15.013], [10.157, 10.017, 9.322], [2.656, 3.928, 14.999], [1.804, 6.511, 15.173], [7.079, 1.197, 10.864], [7.197, 1.58, 5.553], [6.584, 7.212, 11.979], [3.248, 4.303, 9.32], [8.511, 5.799, 10.999], [8.646, 0.603, 7.546], [3.764, 3.849, 10.777], [1.56, 3.396, 7.14], [2.054, 3.38, 8.685], [3.309, 7.348, 9.518], [4.267, 5.059, 13.107], [1.02, 7.661, 11.051], [6.573, 10.17, 10.511], [2.109, 8.315, 10.029], [7.62, 7.162, 7.851], [9.89, 1.242, 5.31], [4.726, 0.668, 8.636], [5.167, 8.04, 11.952], [5.339, 2.749, 12.711], [8.622, 8.436, 7.848], [9.479, 9.807, 10.771], [6.953, 6.724, 9.279], [4.223, 1.382, 9.916], [6.078, 4.806, 11.052], [9.582, 4.357, 9.092], [0.354, 4.46, 6.861], [10.315, 8.662, 11.523], [4.675, 0.869, 5.376], [4.265, 4.461, 6.545], [7.948, 9.291, 10.569], [3.661, 10.243, 5.981], [2.752, 5.831, 9.451], [8.454, 5.859, 7.267], [1.698, 7.191, 12.416], [5.608, 1.663, 7.713], [8.55, 2.98, 12.247], [6.298, 7.531, 6.964], [2.216, 7.722, 18.542], [6.531, 1.568, 23.545], [6.049, 3.603, 17.897], [5.093, 1.566, 22.019], [3.952, 3.032, 18.659], [10.348, 5.062, 22.015], [6.205, 10.315, 21.732], [8.976, 5.061, 23.483], [3.679, 6.822, 21.54], [10.343, 1.566, 22.016], [8.521, 8.843, 15.513], [5.09, 8.568, 22.025], [3.677, 10.32, 21.537], [7.678, 10.315, 23.117], [8.937, 3.306, 21.532], [0.419, 6.969, 18.954], [7.681, 6.814, 23.118], [7.681, 3.311, 23.115], [3.254, 8.574, 15.78], [8.812, 6.558, 18.674], [3.719, 8.572, 23.497], [8.904, 2.026, 16.497], [2.138, 3.018, 19.122], [8.931, 6.816, 21.533], [6.049, 10.156, 19.142], [9.288, 10.351, 19.373], [1.279, 8.567, 23.544], [8.677, 5.283, 13.451], [2.428, 6.816, 23.122], [7.148, 3.05, 19.616], [6.214, 3.315, 21.724], [1.237, 5.57, 17.5], [6.392, 6.715, 17.82], [0.241, 3.346, 18.93], [0.964, 3.314, 21.724], [6.536, 5.062, 23.545], [6.116, 1.937, 14.716], [5.275, 3.786, 15.32], [0.096, 5.097, 19.894], [2.43, 3.314, 23.118], [10.318, 1.561, 19.882], [10.267, 8.654, 19.928], [0.957, 6.816, 21.731], [5.678, 8.411, 19.987], [0.955, 10.317, 21.731], [7.164, 6.919, 19.782], [2.426, 10.317, 23.121], [8.971, 8.566, 23.488], [0.212, 3.166, 16.849], [2.81, 6.824, 16.938], [3.721, 1.567, 23.494], [3.686, 3.313, 21.536], [0.876, 4.738, 15.657], [6.206, 6.817, 21.734], [1.284, 5.064, 23.544], [10.342, 8.567, 22.017], [5.097, 5.064, 22.021], [4.741, 9.935, 17.698], [4.364, 5.985, 15.619], [8.657, 3.142, 18.357], [8.927, 10.317, 21.53], [7.573, 1.002, 19.546], [5.237, 1.81, 19.753], [6.531, 8.565, 23.548], [7.71, 9.034, 18.569], [1.688, 0.092, 16.243], [1.278, 1.57, 23.546], [9.794, 0.874, 15.054], [8.342, 7.414, 16.887], [10.253, 8.127, 17.242], [3.725, 5.065, 23.49], [8.971, 1.561, 23.49], [0.539, 8.755, 14.488], [7.357, 0.972, 13.48], [10.248, 9.709, 15.854], [2.451, 8.303, 13.928], [1.36, 1.65, 14.358], [4.282, 7.907, 13.249], [6.141, 2.934, 9.579], [9.636, 0.379, 17.497], [3.693, 1.83, 17.192], [4.504, 0.737, 14.855], [6.554, 5.043, 20.012], [7.031, 1.342, 16.337], [9.034, 7.812, 13.395], [3.555, 0.093, 16.362], [3.967, 0.835, 12.081], [7.079, 5.992, 15.584], [5.667, 5.183, 16.951], [3.994, 5.124, 17.916], [9.476, 5.75, 15.863], [2.477, 9.957, 13.295]]}, "run_times": ["melt and quench of 2 cells with the learned potential PET-MAD, 64 runs (164 atoms): 2,143 to 8,063 s each on 4 vCPUs (AMD EPYC, Intel Xeon).", "r²SCAN relaxation, 127 runs (164 atoms): 98 to 1,112 s each on 16 vCPUs (AMD EPYC, Intel Xeon).", "HSE06 single point, 3 runs (164 atoms): 463 to 929 s each on 16 vCPUs (AMD EPYC, Intel Xeon)."]}